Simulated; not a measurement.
{"property": "capture of carriers at a defect's level", "host": "diamond", "formula": "C", "space_group": "Fd-3m", "defect": "As on a site of C next to a vacancy of C", "symbol": "As_C–v_C", "level": "(0/-1)", "series": ["Capture at the levels of As_C–v_C in diamond", "Capture at the (0/-1) level of As_C in diamond, alone and with a neighbouring defect", "Capture at the (0/-1) level of v_C in diamond, alone and with a neighbouring defect"], "method": "Every value is calculated by DFT, and not measured, in our plane-wave PAW DFT code. Each is under its method's name: the screened hybrid HSE06; DD-r²SCAN, which is r²SCAN with a share of 1/ε∞ = 0.173 of unscreened exact exchange; the middle-range hybrid HISS; or plain r²SCAN, whose gap is too narrow. The cell has 216 sites, on r²SCAN's lattice, with a shifted 2×2×2 k-mesh and smooth cutoffs centred on 390 eV (HSE06, DD-r²SCAN, HISS and r²SCAN). Each charge's start came from a search of many sites, shapes and spins in r²SCAN and HSE06, on an earlier build. HSE06 relaxed those starts. To find two states that a downhill path joins, one charge's structure is then given the other charge and relaxed. Each method relaxed both states at those spins, and followed each along the line through the minima, with closed shells kept unpolarised. Lower electronic states were searched for at both minima's structures, and not at the other points. The points take a looser SCF tolerance than the default, which moved a test's energy by under 0.2 meV. Where the carrier leaves its orbital on the defect, the difference of the two curves is extended as a straight line. Levels have Kumagai and Oba's correction (Phys. Rev. B 89, 195205), and count from that method's own band edges. Cross-sections follow Alkauskas, Yan and Van de Walle (Phys. Rev. B 90, 075202), on each method's anharmonic curves. All take HSE06's electron–phonon coupling with the bands within 26 meV of the edge, uncorrected for the cell's charge, and a point charge's Sommerfeld factor at HSE06's harmonic mean mass. That analysis is by our own code. There is no spin–orbit coupling, dispersion term, vibrational entropy or narrowing of the gap by vibrations.", "lab_check": {"result": "This kind missed most of the marks that were set before it was compared with measurements. Only its levels passed. The figures are HSE06's, mostly for Si, Ge and GaN, and no gate oxide or silicon nitride was checked.", "levels": "Passed in HSE06 and DD-r²SCAN, and missed in the other two. 55 of 57 were found, and missed by 0.13 eV on average (10% of the gap), and by up to 0.67. DD-r²SCAN's missed by 0.13, HISS's by 0.18 and r²SCAN's by 0.28. Differences within a host missed by 0.14 eV, which is 90% of their mean size, though those over 0.2 eV had the right sign in 93% of pairs. The only three in oxides (Ga₂O₃ and ZnO) were all about 0.4 eV too shallow (34 to 71% of their depth). HSE06's gaps of GaN and AlN are 8% too narrow, and the other hybrids' 5 to 16% too wide. Oxides' gaps may be further off.", "relaxation_energies": "Missed. 20 were too large by 0.17 eV on average (53% of the measured mean), as an offset and not a factor, and the other hybrids' were larger still. In GaN about 0.07 eV of that comes from how the measured ones are defined. Changes within a host were good to 28%, and those over 0.1 eV had the right sign in 96% of pairs. Ten phonon energies were 37% too low, largely as they leave out the ions beyond the cell.", "light": "Missed. All 16 energies were too low, by 0.45 eV on average (17%; DD-r²SCAN's missed by 12% and HISS's by 11%) and by up to 1.3 in ZnO, though changes over 0.2 eV within a host all had the right sign. Ten widths in GaN were within 11% on average, but their order was unreliable.", "cross_sections": "Missed badly. 30 of 44 got a value. The 16 that release under three times their relaxation energy were off by a median factor of 10, and by up to 10⁵. The other 14 were off by a median factor of about 6,000, and by up to 10¹⁰ or more, nearly all too low, as were all 7 at attractive centres.", "barriers": "Missed. The cross-sections' own had a value for only 11, which missed by 0.02 eV on average, or as much as their size. Of the 16 classical barriers on the curves, 8 were under 0.1 eV, and the rest were 0.12 to 2.3 eV. So a high barrier or a small cross-section here doesn't show that the real capture is slow."}, "known_error": "A random sample, of 69 levels of 25 defects, was repeated in HSE06 in a cell about twice as large, at one k-point. In gaps over 2 eV the levels moved by 0.3% of the gap on average, the relaxation energies by 1.5% of their mean and the barriers by 5% of theirs. In narrower gaps those were 1.3%, 7% and 27%, the last mostly in a few cases. Cross-sections typically moved under twofold, but at worst by over 10⁵ (in Ge). By the later, fuller set of those repeats, about one in nine distances between the minima, and one in seven Huang–Rhys factors, moved by 10% or more. Searching 26 crossings in all coordinates changed their barriers by about 20% of their mean, and lowered 5 by over 0.1 eV. In a small cell, VASP's HSE06 repeated 172 sums of the two relaxation energies to 0.3% of their mean in the wider gaps, and to 0.5% in the narrower. In one more it ended in another electronic state, and was 55% higher. A barrier that rests on an extended curve is rough. Searching 61 defects again, with three times the random moves, found a lower state at 7 of their 183 stable charges (4%).", "definitions": "Q is the mass-weighted distance along the straight line from the higher charge's minimum (x = 0) to the lower's (x = 1). A charge's relaxation energy is its energy at the other's structure above its own minimum. Its phonon energy is from the cell's curvature along Q about that minimum, and its Huang–Rhys factor counts the phonons in its relaxation. A barrier on the curves is the least classical energy at which the two states meet, with the carrier at its band's edge. Tunnelling or a crossing off the line can make a real activation energy far lower, and a repulsive centre's field adds to it. Marcus's is (released − λ)²/4λ, for the mean relaxation energy λ, where the two are within twofold. A capture is inverted if it releases more than the final charge's relaxation energy. Light's energies are vertical ones, between the level and that band's edge. They're given where they lie in the gap and both charges keep the carrier on the defect, and don't show that it glows. A width is at half height, for a Gaussian. It takes one vibration along the line for all those in the cell, and so is narrower than they would give wherever soft and stiff ones both take part. A cross-section is for direct capture by many phonons alone, into one final structure, and is the coefficient over √(3kT/m), with the density-of-states mass. It leaves out capture through excited or hydrogen-like states, other vibrations, Auger capture and light, so a real one can be far larger. The carrier is taken to be in its band, though many oxides trap holes by themselves. A host's atom between the sites, with an empty site beside it, has sometimes just swung aside by about 1 Å, with its bonds whole. A small v is a vacancy.", "notes_with_values_in_HSE06_unless_they_name_another_method": ["Some of these results are doubtful; see the notes after them."], "band_gap_eV": {"HSE06": 5.29, "DD-r²SCAN": 5.59, "HISS": 6.02, "r²SCAN": 4.36}, "level_above_valence_band_eV": {"HSE06": 1.34, "DD-r²SCAN": 1.46, "HISS": 1.54, "r²SCAN": 1.0}, "distance_between_the_minima_u½Å": {"HSE06": 0.25, "DD-r²SCAN": 0.26, "HISS": 0.27, "r²SCAN": 0.19}, "longest_move_of_an_atom_Å": {"HSE06": 0.04, "DD-r²SCAN": 0.04, "HISS": 0.04, "r²SCAN": 0.02}, "states": [{"charge": 0, "net_spin_μB": 1, "structure_in_HSE06": "One As lies about midway between a 4-fold site of C and a 4-fold site of C, both empty, with 6 C at 2.00 to 2.03 Å.", "relaxation_energy_eV": {"HSE06": 0.08, "DD-r²SCAN": 0.09, "HISS": 0.09, "r²SCAN": 0.04}, "phonon_energy_meV": {"HSE06": 104, "DD-r²SCAN": 105, "HISS": 105, "r²SCAN": 101}, "Huang_Rhys_factor": {"HSE06": 0.79, "DD-r²SCAN": 0.83, "HISS": 0.86, "r²SCAN": 0.41}}, {"charge": -1, "net_spin_μB": 0, "structure_in_HSE06": "One As lies about midway between a 4-fold site of C and a 4-fold site of C, both empty, with 6 C at 1.99 Å.", "relaxation_energy_eV": {"HSE06": 0.09, "DD-r²SCAN": 0.09, "HISS": 0.1, "r²SCAN": 0.05}, "phonon_energy_meV": {"HSE06": 108, "DD-r²SCAN": 109, "HISS": 110, "r²SCAN": 111}, "Huang_Rhys_factor": {"HSE06": 0.79, "DD-r²SCAN": 0.83, "HISS": 0.91, "r²SCAN": 0.46}}], "electron_capture": {"reaction": "As_C–v_C(0) + e⁻ → As_C–v_C(-1)", "centre": "neutral", "energy_released_eV": {"HSE06": 3.95, "DD-r²SCAN": 4.13, "HISS": 4.48, "r²SCAN": 3.36}, "barrier_on_the_curves_eV": {"HSE06": "over 2.5", "DD-r²SCAN": "over 2.5", "HISS": "over 2.5", "r²SCAN": "over 2.5"}, "Marcus's_barrier_eV": {"HSE06": "over 2.5", "DD-r²SCAN": "over 2.5", "HISS": "over 2.5", "r²SCAN": "over 2.5"}, "emitted_light_eV": {"HSE06": 3.87, "DD-r²SCAN": 4.04, "HISS": 4.38, "r²SCAN": 3.3}, "its_width_at_0_K_eV": {"HSE06": 0.23, "DD-r²SCAN": 0.23, "HISS": 0.25, "r²SCAN": 0.19}, "absorbed_light_that_frees_the_carrier_eV": {"HSE06": 4.04, "DD-r²SCAN": 4.22, "HISS": 4.57, "r²SCAN": 3.4}, "doubts_on_the_cross_section": "In HSE06 the capture releases over three times its relaxation energy, where one vibration gives far too little, and other routes usually take over. The coupling is that of one of several orbitals of nearly the same energy, so the carrier's own may differ.", "direct_multiphonon_cross_section_at_300_K_cm²": {"HSE06": "under 1e-24", "DD-r²SCAN": "under 1e-24", "HISS": "under 1e-24", "r²SCAN": "under 1e-24"}, "in_HSE06": {"coupling_eV_per_u½Å": 0.12, "coupling_taken_at": "As_C–v_C(-1)", "Sommerfeld_factor_at_300_K": 1.0}}, "hole_capture": {"reaction": "As_C–v_C(-1) + h⁺ → As_C–v_C(0)", "centre": "attractive", "energy_released_eV": {"HSE06": 1.34, "DD-r²SCAN": 1.46, "HISS": 1.54, "r²SCAN": 1.0}, "barrier_rests_on_an_extended_curve_in": "HSE06, DD-r²SCAN, HISS and r²SCAN", "barrier_on_the_curves_eV": {"HSE06": "over 2.5", "DD-r²SCAN": "over 2.5", "HISS": "over 2.5", "r²SCAN": "over 2.5"}, "Marcus's_barrier_eV": {"HSE06": "over 2.5", "DD-r²SCAN": "over 2.5", "HISS": "over 2.5", "r²SCAN": "over 2.5"}, "emitted_light_eV": {"HSE06": 1.26, "DD-r²SCAN": 1.37, "HISS": 1.45, "r²SCAN": 0.96}, "its_width_at_0_K_eV": {"HSE06": 0.22, "DD-r²SCAN": 0.22, "r²SCAN": 0.13}, "absorbed_light_that_frees_the_carrier_eV": {"HSE06": 1.43, "DD-r²SCAN": 1.55, "HISS": 1.64, "r²SCAN": 1.05}, "doubts_on_the_cross_section": "In HSE06 the capture releases over three times its relaxation energy, where one vibration gives far too little, and other routes usually take over. An attractive centre often captures much faster through its hydrogen-like states.", "direct_multiphonon_cross_section_at_300_K_cm²": {"HSE06": 1.4e-22, "DD-r²SCAN": 1.7e-23, "HISS": 7e-24, "r²SCAN": 2.9e-22}, "its_range_among_the_hybrids_in_decades": 1.3, "in_HSE06": {"coupling_eV_per_u½Å": 0.097, "coupling_taken_at": "As_C–v_C(0)", "Sommerfeld_factor_at_300_K": 16.0, "coefficient_at_300_K_cm³_per_s": 2.1e-15, "cross_section_cm²": {"150 K": 2.4e-22, "450 K": 1.5e-22}, "its_activation_energy_near_300_K_eV": -0.01}}, "agreement_between_methods": {"the_level_lies": {"in the gap's lower half": "HSE06, DD-r²SCAN, HISS and r²SCAN"}, "the_lower_barrier_on_the_curves_is": {"neither, within 0.05 eV or both too high": "HSE06, DD-r²SCAN, HISS and r²SCAN"}, "the_electron's_capture_is": {"inverted": "HSE06, DD-r²SCAN, HISS and r²SCAN"}, "the_hole's_capture_is": {"inverted": "HSE06, DD-r²SCAN, HISS and r²SCAN"}, "range_of_λ_among_the_hybrids_as_percent_of_its_mean": 12}, "atoms_in_HSE06": {"orbital_that_takes_the_carrier": "By Löwdin's projections at x = 0.5 and one k-point, which can make like atoms differ, it has 22% on C6 (mostly p), 22% on C5 (mostly p), 7% on C4 (mostly p) and 7% on C3 (mostly p), and 8% on the half of the atoms that is furthest from the defect.", "bonds_and_near_distances_that_change_most_Å_from_0_to_-1": ["C6–As1 2.028 → 1.994", "C5–As1 2.028 → 1.994", "C6–C10 1.537 → 1.550", "C9–C5 1.537 → 1.550", "C8–C12 1.528 → 1.517", "C7–C11 1.528 → 1.517"], "columns": "atom | place at x = 0, in Å from the defect's middle | move to x = 1, in Å | moments at x = 0 and 1, in μB", "nearest_atoms": ["As1 | 0.00 0.00 0.00 | 0.00 0.00 0.00 | 0.05 0.00", "C1 | -1.36 0.57 -1.34 | 0.01 0.00 -0.01 | 0.04 0.00", "C2 | 1.36 -0.57 1.34 | -0.01 0.00 0.01 | 0.04 0.00", "C3 | 0.57 -1.36 -1.34 | 0.00 0.01 -0.01 | 0.04 0.00", "C4 | -0.57 1.36 1.34 | 0.00 -0.01 0.01 | 0.04 0.00", "C5 | -1.37 -1.37 0.58 | 0.03 0.03 0.00 | 0.19 0.00", "C6 | 1.37 1.38 -0.58 | -0.03 -0.03 0.00 | 0.19 0.00", "C7 | -2.26 -0.45 1.38 | 0.00 -0.01 0.01 | 0.02 0.00", "C8 | 2.26 0.45 -1.38 | 0.00 0.01 -0.01 | 0.02 0.00", "C9 | -2.20 -2.20 -0.42 | 0.01 0.01 0.01 | 0.01 0.00", "C10 | 2.20 2.20 0.42 | -0.01 -0.01 -0.01 | 0.01 0.00", "C11 | -3.14 -1.34 2.25 | 0.00 0.00 0.00 | 0.02 0.00", "C12 | 3.14 1.34 -2.25 | 0.00 0.00 0.00 | 0.02 0.00"]}, "curves_in_HSE06": {"columns": "x | Q in u½Å | the cell's energy in eV above its own minimum, of As_C–v_C(0) | of As_C–v_C(-1). Brackets mark a point that the curve leaves out, as one charge's electrons are changing their state there or before it, and a dash one that wasn't obtained.", "points": ["-5.86 | -1.47 | 2.590 | 3.683", "-4.25 | -1.06 | 1.392 | 2.213", "-2.75 | -0.69 | 0.593 | 1.155", "-1.31 | -0.33 | 0.137 | 0.448", "0.00 | 0.00 | 0.000 | 0.086", "0.25 | 0.06 | 0.005 | 0.048", "0.50 | 0.13 | 0.020 | 0.022", "0.75 | 0.19 | 0.046 | 0.005", "1.00 | 0.25 | 0.082 | 0.000", "2.27 | 0.57 | (0.243) | 0.144", "3.59 | 0.90 | – | 0.608", "4.90 | 1.23 | – | 1.409", "6.25 | 1.56 | – | 2.610"]}, "host_crystal": {"primitive_cell_Å": ["0.0000 1.7799 -1.7799", "-1.7799 -1.7799 0.0000", "0.0000 1.7799 1.7799"], "supercell_matrix": [[-3, 0, 3], [-3, 0, -3], [-3, -6, -3]], "nearest_image_Å": 10.7, "means_over_directions_in_r²SCAN": {"optical_permittivity": 5.78, "static_permittivity": 5.78}, "masses_of_one_band_and_valley_in_HSE06": {"electron": {"density_of_states": 0.48, "harmonic_mean": 0.37}, "hole": {"density_of_states": 0.61, "harmonic_mean": 0.33}}}, "notes_on_the_results": {"notes_with_values_in_HSE06_unless_they_name_another_method": ["In HISS the carrier changes its orbital on the defect between the minima. The curves keep to one orbital, so barriers beyond that change are less sure."]}, "run_times": ["HSE06 relaxation and search for lower electronic states in our DFT code, 3 runs (215 atoms): 21 to 80 s each on one H100.", "HSE06 in our DFT code: both charges' relaxations, the points of both curves, and the searches for lower electronic states (215 atoms): 233 s on one H100.", "HSE06 relaxation of the perfect supercell, and band edges in the primitive cell, in our DFT code (216 atoms): 9 s on one H200.", "HSE06 electron–phonon couplings with the band edges in our DFT code (215 atoms): 110 s on one H100.", "DD-r²SCAN in our DFT code: both charges' relaxations, the points of both curves, and the searches for lower electronic states (215 atoms): 367 s on one H100.", "DD-r²SCAN relaxation of the perfect supercell, and band edges in the primitive cell, in our DFT code (216 atoms): 15 s on one H200.", "HISS in our DFT code: both charges' relaxations, the points of both curves, and the searches for lower electronic states (215 atoms): 237 s on one H100.", "HISS relaxation of the perfect supercell, and band edges in the primitive cell, in our DFT code (216 atoms): 27 s on one H200.", "r²SCAN in our DFT code: both charges' relaxations, the points of both curves, and the searches for lower electronic states (215 atoms): 763 s on 32 vCPUs (AMD EPYC 9755).", "r²SCAN relaxation of the perfect supercell, and band edges in the primitive cell, in our DFT code (216 atoms): 27 s on 32 vCPUs (Intel Xeon)."]}